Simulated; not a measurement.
{"formula": "C6H4N8O3", "space_group": "C2/c", "property": "spin–orbit splittings at the band edges", "method": {"name": "r²SCAN with spin–orbit coupling", "program": "dft", "known_error": "In our tests on 11 semiconductors with no atom heavier than tellurium, r²SCAN's split-off energies were typically 5% under the measured ones (in Carrier and Wei, arXiv:cond-mat/0403409), while its gaps are usually too narrow, and its spin splittings have had only one test against measurement (Sakano et al., arXiv:1205.3005)."}, "notes": ["The bands, and so the gap, were made self-consistent with spin–orbit coupling, with no atom moved.", "The crystal has an inversion, which with time reversal keeps every level twofold, so no band's spins are split.", "Coordinates of k are in the reciprocal axes of the conventional cell.", "The remaining notes are on the crystal's structure and ground state.", "In a crystal of molecules, the gap in r²SCAN+rVV10 was typically 35 to 45% narrower than by G₀W₀ in our tests."], "structure": {"cell": {"a": 7.029, "b": 10.666, "c": 11.962, "beta": 105.73}, "sites": [["C", "8f", 0.0627, 0.1197, 0.2117], ["C", "8f", 0.139, 0.0226, 0.1519], ["C", "8f", 0.2109, 0.4624, 0.9089], ["H", "8f", -0.0029, 0.3655, 0.9571], ["H", "8f", 0.1315, 0.2796, 0.8793], ["O", "4e", 0, 0.3083, 0.25], ["O", "8f", 0.164, 0.1484, 0.5657], ["N", "8f", 0.0671, 0.0908, 0.6347], ["N", "8f", 0.0994, 0.2367, 0.1909], ["N", "8f", 0.097, 0.3624, 0.9095], ["N", "8f", 0.1994, 0.4313, 0.463]], "relaxed_in": "r²SCAN+rVV10", "starting_structure": "a measured one from the Crystallography Open Database"}, "values": {"r²SCAN_gap_without_the_coupling_eV": 2.6, "r²SCAN_gap_with_the_coupling_eV": 2.6, "valence_top_at": "Γ", "conduction_bottom_at": "near k = (0.67, 0, 0.17)", "valence_spin_splitting_meV": 0, "valence_spin_splitting_coefficient_α_eV_Å": 0, "conduction_spin_splitting_meV": 0, "conduction_spin_splitting_coefficient_α_eV_Å": 0}, "ground_state": {"method": "r²SCAN+rVV10", "program": "dft", "energy_above_hull_meV_per_atom": 548, "magnetic_order": "none"}, "notes_on_the_results": {"notes": ["Without the coupling, neither edge is a threefold level that lies clear of the other bands, so no split-off energy is given.", "The remaining notes are on the crystal's structure and ground state.", "Its volume ends 7% smaller than in the measured structure from which it began. The calculation leaves out thermal and zero-point expansion."]}, "run_times": {"this_property": ["r²SCAN single point, 2 runs (42 atoms): 8 s (32 k-points) and 11 s (108 k-points) on 16 vCPUs (AMD EPYC).", "r²SCAN single point with band energies, 3 runs (42 atoms, 32 k-points): from 8 s (bands at 45 k-points) to 16 s (bands at 77 k-points) on 16 vCPUs (AMD EPYC), summing to 35 s.", "r²SCAN+SOC single point with band energies (42 atoms, 32 k-points, with a search for the band edges over many further k-points): 23 s on 16 vCPUs (AMD EPYC).", "Together these used 21 vCPU-minutes."]}}